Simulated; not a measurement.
{"formula": "CaSnO3", "space_group": "Pnma", "property": "point defect", "of": {"defect": "Ca on Sn's site"}, "method": {"name": "r²SCAN supercell at one k-point, searched from several starting structures in PBEsol, corrected for its size, and set against HSE06's band edges", "program": "VASP 6.6.1, with our DFT code for the band edges and the permittivity, and pydefect 0.10.1 for the correction", "known_error": "This sort of defect wasn't checked systematically, but donors' levels deeper than 0.1 eV were 0.4 eV from measured ones on average, and anion vacancies' 0.6 eV, and localised holes were up to 0.8 eV too deep; formation energies were 0.5 eV off for Schottky and Frenkel pairs, nearly all in halides, and a like calculation of neutral oxygen vacancies was 0.8 eV off."}, "notes": ["Charges from +4 to −2 were calculated, in a supercell of 80 atoms whose images lie 11.0 Å apart. There, at one mean-value k-point, away from Γ, VASP relaxed 26 defect structures with PBEsol, and then, with r²SCAN, the best at each charge that the defect held. A relaxation stops, often at its first step in the second functional, once it is predicted to gain under 4 meV more in the first or 8 meV in the second, and that gain is counted. One that runs out of steps may have up to 50 meV left. The size correction (after Kumagai and Oba) uses a static permittivity of 14 to 21 by axis.", "This Ca has no valence electron left to give once the defect's charge is −2, so at +2 the further holes are on the host's atoms, some of which may have formed a new bond. Only the nearest neighbours are listed, so longer bonds may be left out. HSE06 often makes so wide a gap too narrow, by a few tenths of an eV or, in the widest, by over 2 eV, so levels may lie further from one edge or both than is given, and one just inside the true gap may be missed. The edges' error also passes into the formation energies of charged states, and of those with a shallow or localised carrier.", "The remaining notes are on the crystal's structure and ground state.", "The gap in r²SCAN is typically 20 to 30% too narrow, by our tests."], "caution": "Some of these results are doubtful; see the notes after them.", "structure": {"cell": {"a": 5.684, "b": 7.894, "c": 5.513}, "sites": [["Ca", "4c", 0.0533, 0.25, 0.4859], ["Sn", "4a", 0, 0, 0], ["O", "4c", 0.4614, 0.25, 0.6036], ["O", "8d", 0.2013, 0.5543, 0.6979]], "relaxed_in": "r²SCAN", "starting_structure": "a measured one from the Crystallography Open Database"}, "values": {"host_band_gap_eV": 4.19, "stable_charges": [2, -1, -2], "further_charges_may_be_stable": true, "transition_levels": [{"charges": "+2/-1", "above_valence_band_eV": null, "below_conduction_band_eV": null}, {"charges": "-1/-2", "above_valence_band_eV": 1.72, "below_conduction_band_eV": 2.46, "kind": "hole localised at the defect"}], "formation_energy_with_fermi_level_at_valence_band_top_eV": {"+2": 3.04, "+1": 3.81, "0": 4.98, "-1": 5.32, "-2": 7.04}, "formation_energy_with_fermi_level_in_mid_gap_eV": 2.85, "growth_for_these_energies": {"favours_the_defect": "most", "chemical_potentials_from_elements_at_0_K_eV": {"Ca": -5.52, "Sn": -3.68}, "in_equilibrium_with": ["O₂ gas at 1000 K and 1 bar", "solid Ca₂SnO₄ from the Materials Project"]}, "opposite_growth": {"chemical_potentials_from_elements_at_0_K_eV": {"Ca": -4.09, "Sn": 0.0}, "in_equilibrium_with": ["elemental Sn", "solid SnO₂ from the Materials Project"], "adds_to_formation_energy_eV": 2.24}, "unpaired_electrons": {"+2": 0, "-1": 1, "-2": 0}, "capture_of_a_carrier": {"charge_before": -1, "captures": "electron", "zero_phonon_line_eV": 2.46, "relaxation_energy_eV": 1.18, "mean_phonon_energy_meV": 54, "huang_rhys_factor": 21.8, "classical_barrier_to_nonradiative_capture_eV": 0.35, "emission_peak_if_radiative_eV": 1.28, "emission_width_at_300_K_eV": 0.67}}, "ground_state": {"method": "r²SCAN", "program": "our DFT code", "energy_above_hull_meV_per_atom": 0, "magnetic_order": "none"}, "notes_on_the_results": {"notes": ["Aligned by the mean electrostatic potential, HSE06's valence-band top lies 0.80 eV below r²SCAN's, and its conduction-band bottom 0.11 eV above r²SCAN's, whose gap is 3.27 eV with the supercell's settings. These values leave out spin–orbit coupling, which hardly changes the ground state's gap. Unless it is said below, a deep level stays put while those edges move, so its depth changes by that edge's shift.", "The level (+2/−1) isn't settled, since if the localised hole comes out too deep, it comes out too near the valence band. The crossing (+2/−2) doesn't depend on that, and lies 1.00 eV above the valence-band top. At the level (−1/−2) the hole is localised on a pair of O that were 2.81 Å apart. Its energy is taken from the orbital that it empties, in the distorted cell with that orbital filled, since r²SCAN would spread it out, and moves with the valence-band top from r²SCAN to HSE06.", "At a charge of −2, it has 6 O at 2.22 Å, where Sn had 6 O at 2.06 Å. At a charge of +2, it has 5 O at 2.14 to 2.29 Å, where Sn had 6 O at 2.06 Å (of which 1 O is now 2.66 Å away), and one O atom has moved 1.8 Å off its site. At a charge of −1 the defect has the localised hole. It is shared by two O, which close from 2.81 to 2.46 Å and hold 61% and 28% of its orbital.", "At a charge of 0 it or the atoms near it can rearrange, but the best such structure that was found misses being stable by 0.43 eV where it comes nearest: it has 6 O at 2.14 to 2.24 Å, where Sn had 6 O at 2.06 Å, and one O atom has moved 1.1 Å off its site.", "At a charge of −1 the defect can capture an electron from the conduction-band bottom, which frees 2.46 eV. The atoms then move, by 2.6 amu^½ Å in mass-weighted distance, and give 1.18 eV to phonons, so the emission peaks at 1.28 eV. Of that relaxation, 0.33 eV is the correction for the cell's size, mostly for the ions' polarisation beyond it. The motion and its forces are only those within the cell. By the forces that set off that motion, the phonons' mean energy is 54 meV, and so the Huang–Rhys factor is 22. That makes the band 0.60 eV wide at half its height in the cold, and 0.67 eV at 300 K. The two states' parabolas cross 0.35 eV up, which is the classical barrier to capture without light. Any error in HSE06's gap passes into these energies. Stiff modes rule the phonons' mean energy, so the Huang–Rhys factor is a lower bound. In our tests in GaN, this method's emission peaks were 0.15 to 0.9 eV too low.", "These further numbers aren't settled. A state at a charge of +4 isn't counted, since this method can't put a further, loosely held hole on the same footing as the trapped first one. If it is counted, then by r²SCAN's own states, at +4, +3, +2, +1, 0, −1 and −2, without the trapped one, (+4/+2) lies 0.11 eV above the valence-band top. A carrier in a wide orbital is counted from its band edge there, and moves with it from r²SCAN to HSE06. The energy of so spread a hole depends on the cell. At its one k-point, the perfect crystal's highest filled level lies 0.08 eV below the valence-band top.", "By this method a hole also traps itself in the perfect crystal, by 0.58 eV, so no more than the rest of its depth binds it to the defect.", "These numbers aren't settled, and are only for information. Counted from the valence-band top, the runs put the level (+2/−1) at 0.76 eV.", "O₂ is taken as no richer than at 1000 K and 1 bar, and all else is at 0 K. With the Fermi level less than 0.67 eV below the conduction-band bottom its energy is below zero, so it would form until it had pushed the Fermi level back."]}, "run_times": {"this_property": ["Our DFT code, r²SCAN single point (20 atoms, 36 k-points): 11 s on 4 vCPUs (AMD EPYC).", "Our DFT code, HSE06 single point with band energies (20 atoms, 24 k-points, bands at 3 k-points): 56 s on 16 vCPUs (AMD EPYC).", "Our DFT code, r²SCAN single point with band energies (20 atoms, 90 k-points, bands at 4 k-points): 15 s on 4 vCPUs (AMD EPYC).", "Our DFT code, r²SCAN DFPT Γ-point phonons, permittivity and Born charges with their ground state (20 atoms, 36 k-points, further k-points of its own for the field's response): 36 s on 16 vCPUs (AMD EPYC).", "pydefect, finite-size charge corrections, 34 runs: 2 to 5 s each on 4 vCPUs (AMD EPYC), summing to 84 s.", "Its runs, timed or not, include those on the perfect crystal, and any on an element, but not those behind its hull of competing phases."]}}